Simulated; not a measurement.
{"formula": "Ba2Pd2Sn", "space_group": "C2/c", "property": "Mössbauer parameters", "of": {"nucleus": "119Sn"}, "method": {"name": "r²SCAN", "program": "dft", "known_error": "In our tests its isomer shifts missed 27 measured ones by 0.12 mm/s on average, and its splittings were typically a quarter off, and too large for tin(II)."}, "notes": ["The parameters are for atoms at rest. Velocities are for the γ ray of 23.87 keV. The splitting has the sign of eQVzz, for the excited level's tabulated quadrupole moment Q of −132 mb (Stone, IAEA, INDC(NDS)-0833, 2021).", "The isomer shift is against CaSnO₃ or SnO₂, from the density at the nucleus by a straight line that is fitted to the measured shifts of 27 sites. How well it ranks similar crystals hasn't been tested.", "Spin–orbit coupling is left out, which can move the gradients at and beside Sn. In our tests it moved some heavy elements' by next to nothing, and Bi's in Bi₂Se₃ by over half."], "caution": "The crystal's structure or ground state is in some doubt; see the notes after the results.", "structure": {"cell": {"a": 10.638, "b": 6.248, "c": 8.676, "beta": 103.37}, "sites": [["Ba", "8f", 0.1475, 0.1409, 0.1447], ["Pd", "8f", 0.1312, 0.369, 0.4984], ["Sn", "4e", 0, 0.6239, 0.25]], "relaxed_in": "r²SCAN", "starting_structure": "a calculated one from the Alexandria database"}, "values": {"sites": {"Sn": {"isomer_shift_mm_per_s": 1.86, "quadrupole_splitting_mm_per_s": -0.38, "Vzz_1e21_V_per_m2": 4.23, "asymmetry": 0.67, "Vzz_axis": "along c"}}}, "ground_state": {"method": "r²SCAN", "program": "dft", "energy_above_hull_meV_per_atom": 44, "magnetic_order": "none"}, "notes_on_the_results": {"notes": ["By Löwdin's projections, Sn's valence shell holds 1.36 s and 2.86 p electrons, of which the p orbital along the axis of Vzz holds 0.91 electrons, and the two across it 0.98 each on average. These counts move charge from anions to cations, so they compare only between sites with like neighbours, and to about 0.03 electron. In our tests an imbalance of under 0.2 electron followed the gradient poorly. In a few test crystals an s electron was worth about +3.6 mm/s of shift, and a p electron −0.4.", "The remaining notes are on the crystal's structure and ground state.", "The crystal lies 44 meV per atom above another structure of this formula, one built by analogy with a form of Sr₂Pd₂Al, in space group Fdd2."]}, "run_times": {"this_property": ["r²SCAN single point with electric field gradients, 2 runs (10 atoms): 25 s (672 k-points) and 48 s (1,521 k-points) on 16 vCPUs (Intel Xeon).", "r²SCAN single point (10 atoms, 320 k-points): 17 s on 16 vCPUs (Intel Xeon).", "Together these used 24 vCPU-minutes."]}}